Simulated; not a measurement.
{"formula": "YMn2Si2C", "space_group": "P4/mmm", "property": "altermagnetism and spin splitting", "method": {"name": "r²SCAN", "program": "dft", "known_error": "Its classing of a given order agreed with a second analysis for all 137 antiferromagnets in our tests, so it is as sure as the calculated order and structure."}, "notes": ["In the calculated order, spins are opposed in half of the Mn–Mn pairs at 2.80 Å and in all at 3.96 Å. The real crystal's pattern can be another.", "The remaining notes are on the crystal's structure and ground state.", "r²SCAN can give a metal moments that are too large, or that the real one lacks, and can choose the wrong order."], "caution": "The crystal's structure or ground state is in some doubt; see the notes after the results.", "structure": {"cell": {"a": 3.959, "c": 5.267}, "sites": [["Y", "1a", 0, 0, 0], ["Mn", "2e", 0, 0.5, 0.5], ["Si", "2h", 0.5, 0.5, 0.2213], ["C", "1b", 0, 0, 0.5]], "relaxed_in": "r²SCAN", "starting_structure": "a calculated one from the Alexandria database"}, "values": {"is_altermagnet": false, "largest_spin_moment_within_a_sphere_μB": 2.21, "best_other_order_less_best_altermagnet_meV_per_magnetic_atom": -115}, "ground_state": {"method": "r²SCAN", "program": "dft", "energy_above_hull_meV_per_atom": 68, "magnetic_order": "antiferromagnetic"}, "notes_on_the_results": {"notes": ["It isn't an altermagnet, since a translation takes one spin's atoms to the other's, which makes the two spins' bands the same at every k-point. Of the orders that were searched, the best altermagnet lies 115 meV per Mn higher. That compares the best order of each sort on the structure and k-points of the search's rougher runs, and so leaves out what each gains by relaxing.", "The remaining notes are on the crystal's structure and ground state.", "In its magnetic order, a distortion strains the crystal by up to 0.9%, which is averaged out in the structure that is given."]}}